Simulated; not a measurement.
{"formula": "La2O3", "space_group": "P-3m1", "property": "relaxed structure and ground state", "method": {"name": "r²SCAN+D4", "program": "dft", "in_general": "The crystal is relaxed with density functional theory in a plane-wave PAW code, using r²SCAN+D4, with spin. That is r²SCAN, a meta-GGA functional, with the D4 correction for dispersion forces. DFT starts from a learned potential's guess (PET-MAD or PET-OMat) where that lies near the starting structure, and from the starting structure too where the guess goes far. A few collinear magnetic orders are tried wherever a moment survives, and the relaxation keeps the starting symmetry unless such an order lowers it. All this is at 0 K, for perfectly ordered crystals, without zero-point energy, spin–orbit coupling or a Hubbard U. D4 adds an attraction between pairs of atoms, whose strength goes by their elements, their numbers of neighbours and their estimated charges, and a term for triples. For many elements the pairs' strength can change abruptly with the number of neighbours, which put steps of up to 40 meV per atom in the energies of their measured crystals as we scaled the cells. Such steps turned up with Be, Na, Mg, K, Ca, Cr, Mn, Fe, Co, Ni, Rb, Sr, Tc, Ru, Pd, In, Sn, Cs, Ba, Eu, Re, Os, Tl and Pb, though seldom with some of them. Smaller ones, of up to about 7 meV per atom, also turned up with some of the other elements, most often Mo and W."}, "values": {"volume_Å3_per_atom": 16.3, "density_g_per_cm3": 6.64, "formation_energy_eV_per_atom": -3.74, "band_gap_eV": 4.23, "least_direct_gap_eV": 4.34, "magnetic_order": "none"}, "structure": {"cell": {"a": 3.929, "c": 6.097}, "sites": [["La", "2d", "1/3", "2/3", 0.2457], ["O", "1a", 0, 0, 0], ["O", "2d", "1/3", "2/3", 0.6465]], "relaxed_in": "r²SCAN+D4", "starting_structure": "a calculated one from the Materials Project", "before_relaxation": {"space_group": "P-3m1", "cell": {"a": 3.931, "c": 6.112}, "sites": [["La", "2d", "1/3", "2/3", 0.2462], ["O", "1a", 0, 0, 0], ["O", "2d", "1/3", "2/3", 0.6459]]}}, "notes_on_the_results": {"notes": ["Relaxed La₂O₃: space group P-3m1, 5 atoms in the primitive cell, 16.30 Å³ per atom, 6.64 g/cm³", "Neighbours: La has 7 O (3 at 2.36, 1 at 2.44 and 3 at 2.72 Å). O1 has 6 La at 2.72 Å. O2 has 4 La (3 at 2.36 and 1 at 2.44 Å). The shortest La–La distance is 3.76 Å.", "Formation energy: −3.740 eV per atom, from double hcp La (space group P6_3/mmc) and O₂ molecules.", "Magnetism: no moments survive from a start with parallel spins.", "Band gap (r²SCAN+D4): 4.23 eV, indirect, from L to K. The least direct gap is 4.34 eV, at K."]}, "run_times": {"this_calculation": ["r²SCAN+D4 single point, 2 runs (5 atoms): 4 s (144 k-points, spin-polarised) and 4 s (450 k-points) on 4 vCPUs (AMD EPYC).", "r²SCAN+D4 relaxation (5 atoms, 144 k-points, 6 steps): 5 s on 4 vCPUs (AMD EPYC).", "r²SCAN+D4 single point with band energies, 4 runs (5 atoms, 144 k-points): from 6 s (bands at 33 k-points) to 10 s (bands at 101 k-points) on 4 vCPUs (Intel Xeon), summing to 31 s.", "Together these used 2.9 vCPU-minutes."]}}